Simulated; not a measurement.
{"formula": "V2WSe4S2", "space_group": "P3m1", "property": "refractive index and optical absorption", "method": {"name": "r²SCAN+rVV10 by independent particles, moved to HSE06's gap, without excitons, local fields, phonons or spin–orbit coupling", "program": "dft", "known_error": "We have no test on magnets, and in our tests on 54 other crystals with direct gaps over 1.2 eV, it missed the refractive index measured below the gap by 3% on average."}, "notes": ["HSE06 can open a false gap in a magnetic chalcogenide, pnictide or intermetallic compound of V, Cr, Fe, Co or Ni that is really a metal, or make a real gap far too wide: in one of our tests three times the measured one.", "The onsets share the error of HSE06's gap. In our tests on 44 magnetic insulators of 3d metals, HSE06 missed the measured gap, mostly an edge of absorption, by 0.7 eV on average, and was usually too wide.", "The remaining notes are on the crystal's structure and ground state.", "r²SCAN+rVV10 can choose the wrong magnetic order, or give one to a crystal that really has none."], "caution": "The crystal's structure or ground state is in some doubt; see the notes after the results.", "structure": {"cell": {"a": 3.265, "c": 19.705}, "sites": [["V", "1a", 0, 0, 0], ["V", "1b", "1/3", "2/3", 0.3293], ["W", "1a", 0, 0, 0.6506], ["Se", "1a", 0, 0, 0.2481], ["Se", "1a", 0, 0, 0.4105], ["Se", "1b", "1/3", "2/3", 0.0812], ["Se", "1b", "1/3", "2/3", 0.9188], ["S", "1b", "1/3", "2/3", 0.5729], ["S", "1b", "1/3", "2/3", 0.7283]], "relaxed_in": "r²SCAN+rVV10", "starting_structure": "a calculated one from the Alexandria database"}, "values": {"refractive_index_at_long_wavelengths": 3.59, "electronic_permittivity": 12.9, "refractive_index_at_589_nm": 3.68, "refractive_index_at_589_nm_by_polarisation": {"across c": 3.97, "along c": 2.99}, "birefringence_at_long_wavelengths": 0.854, "birefringence_at_589_nm": 0.981, "abbe_number": null, "onset_of_direct_absorption_at_1_per_μm_eV": 1.18, "onset_above_band_gap_eV": 0.44, "onset_of_direct_absorption_at_10_per_μm_eV": 1.48, "direct_absorption_at_589_nm_per_μm": 22, "efficiency_of_an_ideal_solar_cell_0.5_μm_thick_by_direct_absorption_percent": 16.9}, "ground_state": {"method": "r²SCAN+rVV10", "program": "dft", "energy_above_hull_meV_per_atom": 29, "magnetic_order": "ferrimagnetic", "kind_of_order_is_decided_in_this_method": false}, "notes_on_the_results": {"notes": ["Every transition is moved up by 0.39 eV, which makes the least direct gap 1.18 eV, as in HSE06. The band gap in HSE06 is 0.74 eV, and without phonons nothing is absorbed between the two.", "The transition across r²SCAN+rVV10's least direct gap, at H, is allowed: its Kane energy 2|p|²/m is 1.35 eV, as a mean over polarisations (2.0 across c and 0.00 along c). That is summed over the 2 transitions within about 0.03 eV of the lowest.", "Some polarisation reaches 1 per μm at 1.18 eV, and at 1.63 eV all of them do, a spread of 0.45 eV. By axis, it is first reached at 1.18 eV across c and 1.63 eV along c.", "Up to 8 eV, the mean ε₂, smoothed, has peaks of 8.3 at 2.2 eV and 16 at 3.8 eV.", "Light of 589 nm lies above the direct gap, so the index there is the real part of a complex one, which we haven't tested and which can change fast with the wavelength. The mean index doesn't rise from 656 nm to 486, where it is 3.73 and 3.34, so it has no Abbe number.", "Sunlight (AM1.5G) offers 58.5 mA/cm² above the band gap of 0.74 eV, of which a film 500 nm thick on a mirror, with no reflection at its front, absorbs 40.9 by direct transitions. With only the radiative loss of a perfect absorber with that gap, a film's efficiency would be 16.9%. With so indirect a gap a real film also absorbs with a phonon's help, as silicon does, and could be far more efficient.", "In a magnet one shift for all transitions is crude, and those within an ion's own shell, which colour many such crystals, are missing. Local fields would lower the index and the absorption most for light polarised perpendicular to its layers. In our tests on four layered semiconductors, that index less the one within the layers was 0.2 to 0.6 too high, so a large birefringence may be half the real one, and a small one many times too small or of the wrong sign. If p, d or f levels of W form a band edge, spin–orbit coupling mixes them, which can shrink the spread between polarisations.", "The remaining notes are on the crystal's structure and ground state.", "The magnetic order is undecided, since the lowest states are too close to rank with confidence. Its opposed V moments are equal, as in an antiferromagnet, and it counts as ferrimagnetic only because no symmetry relates their sites.", "Calculated moments can open a gap as narrow as this crystal's in one that is really a metal, as r²SCAN's do in TaSe₂, though a real gap may also be wider."]}, "run_times": {"this_property": ["HSE06 single point with band energies (9 atoms, 98 k-points, bands at 6 k-points, spin-polarised): 2.1 min on 16 vCPUs (AMD EPYC).", "PBEsol+U single point, 4 runs (9 atoms, 25 k-points, spin-polarised): 8 to 17 s each on 4 vCPUs (AMD EPYC), summing to 47 s.", "PBEsol+U search for the lowest filling of the orbitals (9 atoms, 25 k-points, spin-polarised, light settings): 33 s on 4 vCPUs (AMD EPYC).", "HSE06 single point with band energies (9 atoms, 98 k-points, bands at 6 k-points, spin-polarised): 3.7 min on 16 vCPUs (AMD EPYC).", "r²SCAN+rVV10 single point with independent-particle optics, 2 runs (9 atoms, 288 k-points, spin-polarised): 46 s (1 k-point for the optics, 29 empty bands) and 4.2 min (51 empty bands) on 16 vCPUs (AMD EPYC).", "Together these used 3.0 vCPU-hours."]}}